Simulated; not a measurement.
{"material": "Hf0.5Zr0.5O2 with La on 6.25% of the cation sites and Ta on 6.25% of the cation sites, stress-free", "series": ["Hf0.5Zr0.5O2 with 2 X on cation sites and 2 Ta on cation sites, in a cell of 32 formula units, stress-free: the element X changes", "Hf0.5Zr0.5O2 with 2 La on cation sites and 2 X on cation sites, in a cell of 32 formula units, stress-free: the element X changes", "Hf0.5Zr0.5O2 with n La on cation sites and n Ta on cation sites, in a cell of 32 formula units, stress-free: the number n changes", "Fluorite oxides with 2 La on cation sites and 2 Ta on cation sites, in a cell of 32 formula units, stress-free: the host changes"], "method": "Plane-wave PAW DFT in our DFT code, with static nuclei, in a neutral periodic cell of 32 formula units, Hf14Zr14La2Ta2O64. Structures were searched with the learned potential PET-MAD, which also proposed the steps, and relaxed on r²SCAN+rVV10's forces at the k-point (¼, ¼, ¼). Values in r²SCAN, PBEsol and LDA are each relaxed again in that functional, on its own lattice, and HSE06's are single points on the r²SCAN+rVV10 structures. Energies, gaps and charges are taken on four k-points that include Γ, after a search for lower electronic states, which also tries spin in the main method, and in the others if the gap is narrow. A gap is between the last filled and the first empty level there, a defect's included. The smooth cutoff is centred at 570 eV, or 510 eV in HSE06. The cell's edges are free and its angles held, but for the monoclinic phase's own. The polar phase's long axis is a, its polar and spacer layers alternate along b, and its polar axis is c. Space groups are those of the pure oxides. Each phase was tested for a plateau by relaxing its atoms further, towards 0.001 eV/Å, and then its cell if they moved, and any fall of over 0.5 meV per formula unit was kept. The cations are in one fixed quasi-random arrangement. Coordinations are Hoppe's effective ones, with their weighted bond lengths. The search for the tetragonal phase leans against forms in which Hf and Zr lose their eighth bond, and of two searches for a sevenfold phase, one that keeps it whole is preferred to one that half collapses. Two cells' levels are lined up by the mean electrostatic potential at their O atoms. There is no vibrational, surface or interface energy.", "known_errors": ["The checks against measurements give mean differences, for r²SCAN+rVV10 unless another method is named. Our marks were set beforehand. A value's is in brackets, and changes between compositions or stresses have to be within 50% of their size, with 80% going the right way.", "The polar phase's lattice constants, against measured ones of HfO2 with Ce, Y or Zr and of ZrO2: 0.6% off on 16 values (mark 1%). This met our marks.", "The HSE06 gap, against a film of Hf0.5Zr0.5O2: 6% too high on 1 value (mark 10%). This met our marks.", "The tetragonal phase's energy over the monoclinic's at 0 K, against the heats of that change in hot HfO2 and ZrO2: 28% too high on 2 values (mark 30%); the change is 98% off. This missed our marks.", "Whether the dopants with which one lab found a high remanent polarisation (Y, La, Sr, Ba, Nd, Sm and Er) favour polar over monoclinic HfO2, at 6.25%, more than those with a low one (Al, Ga, In, Mg, Co and Ni): 42 of 42 pairs go the right way. This met our marks. The order within either group wasn't tested.", "Which way HfO2's phases move with more Y, Sr, Ba, Mg or Ce, against experiment: 5 of 6 go the right way. This met our marks. The wrong one is Mg's.", "Other dopants weren't checked, nor the effects of vacancies or strain.", "VASP's r²SCAN+rVV10 differs by 6% on 23 energies (of 36 meV per formula unit on average).", "In undoped crystals, on 33 energies (of 47 meV per formula unit on average), the differences from the RPA are 6% for r²SCAN+rVV10, 33% for r²SCAN, 13% for PBEsol, 35% for LDA and 50% for HSE06.", "A doped cell's stress-free phases are searched twice, the second time harder. So a lower form may remain.", "Another quasi-random arrangement of the dopants changed 84 energies between phases by 24% on average, and 28 meV per formula unit at most."], "energy_over_the_polar_phase_meV_per_formula_unit": {"monoclinic (P2₁/c)": {"r²SCAN+rVV10": -19.8, "r²SCAN": -36.9, "PBEsol": -37.5, "LDA": -24.2, "HSE06": -46.3, "methods_agree_on_the_sign": "yes"}, "antipolar orthorhombic (Pbca)": {"r²SCAN+rVV10": -16.8, "r²SCAN": -12.4, "PBEsol": -13.6, "LDA": -16.0, "HSE06": -9.6, "methods_agree_on_the_sign": "yes"}, "tetragonal (P4₂/nmc)": {"r²SCAN+rVV10": 25.6, "r²SCAN": 27.3, "PBEsol": 23.9, "LDA": 13.9, "HSE06": 27.7, "methods_agree_on_the_sign": "yes"}}, "lowest_of_these": {"r²SCAN+rVV10": "monoclinic", "r²SCAN": "monoclinic", "PBEsol": "monoclinic", "LDA": "monoclinic", "HSE06": "monoclinic"}, "r²SCAN+rVV10_over_the_polar_phase_in_two_other_quasi_random_arrangements_searched_once_meV_per_formula_unit": [{"monoclinic": -28.7, "antipolar": -18.7}, {"monoclinic": -22.4, "antipolar": -15.8, "tetragonal": 35.5, "Pbcn": 41.7}], "changes": {"from": "Hf0.5Zr0.5O2, stress-free", "the monoclinic (P2₁/c) phase's energy over the polar phase's, in meV per formula unit": {"r²SCAN+rVV10": 19.1, "r²SCAN": 18.8, "PBEsol": 18.9, "LDA": 20.0, "HSE06": 19.3, "methods_agree_on_the_sign": "yes"}, "the antipolar orthorhombic (Pbca) phase's energy over the polar phase's, in meV per formula unit": {"r²SCAN+rVV10": 0.0, "r²SCAN": 0.6, "PBEsol": 0.4, "LDA": -0.1, "HSE06": 0.9, "methods_agree_on_the_sign": "too close to tell"}, "the tetragonal (P4₂/nmc) phase's energy over the polar phase's, in meV per formula unit": {"r²SCAN+rVV10": -28.3, "r²SCAN": -29.1, "PBEsol": -26.6, "LDA": -25.3, "HSE06": -26.5, "methods_agree_on_the_sign": "yes"}, "the polar phase's gap, in eV": {"r²SCAN+rVV10": -0.46, "r²SCAN": -0.44, "PBEsol": -0.4, "LDA": -0.43, "HSE06": -0.46, "methods_agree_on_the_sign": "yes"}, "the polar phase's last filled and first empty levels, in eV": {"HSE06": [0.04, -0.42]}}, "phases": {"polar orthorhombic (Pca2₁)": {"search": "PET-MAD relaxed 51 starts, of which 51 kept this phase, and r²SCAN+rVV10 refined 2.", "r²SCAN+rVV10": {"a_b_c_A": [5.272, 5.079, 5.097], "volume_per_cation_site_A3": 34.12, "by_element": {"La": {"coordination": 6.8, "bond_A": 2.369, "bader_charge_e": 2.15}, "Hf": {"coordination": 6.7, "bond_A": 2.134, "bader_charge_e": 2.73}, "Zr": {"coordination": 6.7, "bond_A": 2.147, "bader_charge_e": 2.69}, "Ta": {"coordination": 6.5, "bond_A": 2.044, "bader_charge_e": 3.03}, "O": {"coordination": 3.3, "bond_A": 2.137, "bader_charge_e": -1.35}}, "mean_anion_shifts_from_fluorite_A": {"tetragonal_along_a": 0.352, "polar_along_c": 0.28, "antipolar_along_c": 0.275}, "rms_shift_from_the_pure_phase_A": 0.11}, "r²SCAN": {"a_b_c_A": [5.291, 5.089, 5.113]}, "PBEsol": {"a_b_c_A": [5.263, 5.072, 5.09]}, "LDA": {"a_b_c_A": [5.216, 5.035, 5.048]}, "gap_eV": {"r²SCAN+rVV10": 4.12, "r²SCAN": 4.14, "PBEsol": 3.63, "LDA": 3.62, "HSE06": 5.26}}, "monoclinic (P2₁/c)": {"search": "PET-MAD relaxed 51 starts, of which 51 kept this phase, and r²SCAN+rVV10 refined 2.", "r²SCAN+rVV10": {"a_b_c_A": [5.293, 5.143, 5.238], "angles_deg": [90.0, 90.0, 98.8], "volume_per_cation_site_A3": 35.22, "by_element": {"La": {"coordination": 6.7, "bond_A": 2.352, "bader_charge_e": 2.14}, "Hf": {"coordination": 6.6, "bond_A": 2.129, "bader_charge_e": 2.72}, "Zr": {"coordination": 6.7, "bond_A": 2.143, "bader_charge_e": 2.68}, "Ta": {"coordination": 6.5, "bond_A": 2.045, "bader_charge_e": 3.03}, "O": {"coordination": 3.3, "bond_A": 2.136, "bader_charge_e": -1.34}}}, "r²SCAN": {"a_b_c_A": [5.354, 5.171, 5.223], "angles_deg": [90.0, 90.0, 99.1]}, "PBEsol": {"a_b_c_A": [5.312, 5.147, 5.219], "angles_deg": [90.0, 90.0, 99.3]}, "LDA": {"a_b_c_A": [5.243, 5.1, 5.192], "angles_deg": [90.0, 90.0, 99.2]}, "gap_eV": {"r²SCAN+rVV10": 4.02, "r²SCAN": 4.03, "PBEsol": 3.5, "LDA": 3.5, "HSE06": 5.12}, "last_filled_and_first_empty_levels'_shifts_from_the_polar_phase_eV": {"HSE06": [0.0, -0.13]}}, "antipolar orthorhombic (Pbca)": {"search": "PET-MAD relaxed 51 starts, of which 51 kept this phase, and r²SCAN+rVV10 refined 2.", "r²SCAN+rVV10": {"a_b_c_A": [5.255, 5.05, 5.101], "volume_per_cation_site_A3": 33.84, "by_element": {"La": {"coordination": 6.9, "bond_A": 2.374, "bader_charge_e": 2.15}, "Hf": {"coordination": 6.8, "bond_A": 2.137, "bader_charge_e": 2.73}, "Zr": {"coordination": 6.8, "bond_A": 2.15, "bader_charge_e": 2.69}, "Ta": {"coordination": 6.8, "bond_A": 2.053, "bader_charge_e": 3.04}, "O": {"coordination": 3.3, "bond_A": 2.14, "bader_charge_e": -1.35}}}, "r²SCAN": {"a_b_c_A": [5.266, 5.064, 5.116]}, "PBEsol": {"a_b_c_A": [5.248, 5.044, 5.093]}, "LDA": {"a_b_c_A": [5.208, 5.006, 5.051]}, "gap_eV": {"r²SCAN+rVV10": 4.05, "r²SCAN": 4.05, "PBEsol": 3.55, "LDA": 3.54, "HSE06": 5.18}, "last_filled_and_first_empty_levels'_shifts_from_the_polar_phase_eV": {"HSE06": [-0.03, -0.11]}}, "tetragonal (P4₂/nmc)": {"search": "PET-MAD relaxed 51 starts, of which 49 kept this phase, and r²SCAN+rVV10 refined 8.", "r²SCAN+rVV10": {"a_b_c_A": [5.209, 5.114, 5.099], "volume_per_cation_site_A3": 33.96, "by_element": {"La": {"coordination": 7.8, "bond_A": 2.415, "bader_charge_e": 2.16}, "Hf": {"coordination": 6.5, "bond_A": 2.13, "bader_charge_e": 2.73}, "Zr": {"coordination": 6.7, "bond_A": 2.158, "bader_charge_e": 2.7}, "Ta": {"coordination": 4.9, "bond_A": 1.959, "bader_charge_e": 3.0}, "O": {"coordination": 3.2, "bond_A": 2.141, "bader_charge_e": -1.35}}, "rms_shift_from_the_pure_phase_A": 0.17, "share_of_Hf_and_Zr_with_eight_bonds_of_those_that_vacancies_allow": 1}, "r²SCAN": {"a_b_c_A": [5.237, 5.125, 5.111]}, "PBEsol": {"a_b_c_A": [5.192, 5.106, 5.091]}, "LDA": {"a_b_c_A": [5.131, 5.065, 5.051]}, "gap_eV": {"r²SCAN+rVV10": 4.29, "r²SCAN": 4.32, "PBEsol": 3.8, "LDA": 3.76, "HSE06": 5.45}, "last_filled_and_first_empty_levels'_shifts_from_the_polar_phase_eV": {"HSE06": [-0.13, 0.06]}}, "non-polar orthorhombic (Pbcn)": {"search": "PET-MAD relaxed 51 starts, of which 51 kept this phase, and r²SCAN+rVV10 refined 2.", "not_found": "In r²SCAN+rVV10 it relaxed to a structure nearer to the polar phase. It ended 0.11 Å rms from the pure polar phase, with 0 atoms over 0.7 Å from its sites, and 6% of the way to another variant of it. That end lies at +0.0 meV per formula unit from the polar phase."}}, "r²SCAN+rVV10_structure_of_the_polar_phase": {"cell_A": [[10.544, 0.0, 0.0], [0.0, 10.157, 0.0], [0.0, 0.0, 10.194]], "fractional_positions": {"La": "0.0064 0.0017 0.0024; 0.5073 0.4991 0.5006", "Hf": "0.0169 0.0089 0.5010; 0.9854 0.2428 0.7488; 0.0172 0.5087 0.4999; 0.9829 0.7403 0.2556; 0.2657 0.2366 0.4964; 0.2648 0.7468 0.5032; 0.4867 0.2395 0.2468; 0.4834 0.2385 0.7535; 0.5161 0.5077 0.0006; 0.4861 0.7428 0.2491; 0.7353 0.0106 0.7506; 0.7655 0.2475 0.0029; 0.7699 0.2392 0.5018; 0.7653 0.7396 0.9982", "Zr": "0.9865 0.2459 0.2540; 0.0136 0.5092 0.9993; 0.9823 0.7394 0.7452; 0.2367 0.0083 0.2498; 0.2352 0.0112 0.7480; 0.2636 0.2418 0.9973; 0.2344 0.5085 0.7518; 0.2696 0.7410 0.9982; 0.5176 0.0088 0.0002; 0.5149 0.0084 0.4969; 0.7358 0.0115 0.2503; 0.7357 0.5111 0.2489; 0.7351 0.5068 0.7510; 0.7644 0.7431 0.4995", "Ta": "0.2330 0.5106 0.2478; 0.4866 0.7441 0.7504", "O": "0.1394 0.1540 0.1342; 0.1189 0.1433 0.3780; 0.1325 0.1446 0.6234; 0.1270 0.1566 0.8680; 0.0708 0.4193 0.1877; 0.1902 0.4132 0.4205; 0.0701 0.4095 0.6772; 0.1853 0.4145 0.9321; 0.1421 0.6412 0.1291; 0.1142 0.6421 0.3748; 0.1359 0.6423 0.6227; 0.1156 0.6426 0.8749; 0.0782 0.9011 0.2018; 0.1865 0.9124 0.4399; 0.0682 0.9088 0.6800; 0.1975 0.9033 0.9208; 0.3849 0.1137 0.1235; 0.3679 0.0924 0.3747; 0.3834 0.1093 0.6239; 0.3689 0.1048 0.8750; 0.3147 0.3557 0.1825; 0.4271 0.3152 0.4187; 0.3240 0.3492 0.6675; 0.4311 0.3414 0.9296; 0.3840 0.6022 0.1282; 0.3492 0.6166 0.3647; 0.3811 0.6241 0.6391; 0.3715 0.6080 0.8764; 0.3272 0.8461 0.1697; 0.4367 0.8350 0.4306; 0.3263 0.8456 0.6806; 0.4438 0.8366 0.9204; 0.6336 0.1459 0.1236; 0.6167 0.1434 0.3727; 0.6347 0.1407 0.6251; 0.6131 0.1446 0.8762; 0.5656 0.4091 0.1808; 0.6965 0.4002 0.4197; 0.5747 0.4025 0.7023; 0.6846 0.4155 0.9391; 0.6315 0.6444 0.1220; 0.6256 0.6558 0.3686; 0.6326 0.6558 0.6367; 0.6119 0.6488 0.8743; 0.5704 0.9097 0.1804; 0.6846 0.9142 0.4336; 0.5643 0.9040 0.6868; 0.6892 0.9136 0.9315; 0.8736 0.1220 0.1367; 0.8697 0.1063 0.3796; 0.8870 0.1047 0.6268; 0.8545 0.1218 0.8676; 0.8259 0.3535 0.1732; 0.9410 0.3382 0.4341; 0.8210 0.3418 0.6761; 0.9382 0.3396 0.9301; 0.8859 0.6138 0.1243; 0.8694 0.6045 0.3756; 0.8831 0.6050 0.6221; 0.8635 0.5954 0.8759; 0.8249 0.8490 0.1704; 0.9327 0.8405 0.4301; 0.8169 0.8448 0.6772; 0.9261 0.8187 0.9173"}}, "run_times": ["one phase's search with PET-MAD, and its r²SCAN+rVV10 relaxations in our DFT code, 20 runs (96 atoms): 121 to 1,197 s each on 8 vCPUs (AMD EPYC, Intel Xeon).", "tighter r²SCAN+rVV10 relaxations of the phases in our DFT code, 12 runs (96 atoms): 61 to 328 s each on 8 vCPUs (AMD EPYC, Intel Xeon).", "r²SCAN+rVV10 single points in our DFT code, with a search for lower electronic states and Bader charges (96 atoms): 1,071 s on 16 vCPUs (AMD EPYC).", "the phases, bands and saddle relaxed again in r²SCAN, in our DFT code, with steps from PET-MAD (96 atoms): 2,224 s on 8 vCPUs (AMD EPYC).", "tighter r²SCAN relaxations of the phases in our DFT code (96 atoms): 234 s on 8 vCPUs (AMD EPYC).", "r²SCAN single points in our DFT code, with a search for lower electronic states (96 atoms): 406 s on 16 vCPUs (AMD EPYC).", "the phases, bands and saddle relaxed again in PBEsol, in our DFT code, with steps from PET-MAD (96 atoms): 1,616 s on 8 vCPUs (AMD EPYC).", "tighter PBEsol relaxations of the phases in our DFT code (96 atoms): 351 s on 8 vCPUs (AMD EPYC).", "PBEsol single points in our DFT code, with a search for lower electronic states (96 atoms): 168 s on 16 vCPUs (Intel Xeon).", "the phases, bands and saddle relaxed again in LDA, in our DFT code, with steps from PET-MAD (96 atoms): 3,916 s on 8 vCPUs (AMD EPYC).", "tighter LDA relaxations of the phases in our DFT code (96 atoms): 163 s on 8 vCPUs (AMD EPYC).", "LDA single points in our DFT code, with a search for lower electronic states (96 atoms): 103 s on 16 vCPUs (AMD EPYC).", "HSE06 single points in our DFT code, with a search for lower electronic states (96 atoms): 85 s on one H200.", "r²SCAN+rVV10 single points in our DFT code, with a search for lower electronic states, 3 runs (96 atoms): 95 to 198 s each on 16 vCPUs (AMD EPYC).", "HSE06 single points in our DFT code, with a search for lower electronic states (96 atoms): 81 s on one H100."]}